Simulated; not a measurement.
{"step": "C2H4* → 2 CH2*", "covered_by": "Si*, 25 in the cell, or 15.8 a nm²", "face": "PtSi(011)", "about": "Part of a network of reactions for the thermal atomic layer deposition of PtSi on itself. The slab was cut from the crystal at rev-vdW-DF2's lattice (a = 5.657, b = 3.626, c = 5.967 Å), and is 8.2 Å thick, with its lowest 50% of atoms held and Si outermost. In rev-vdW-DF2 it had the lowest surface energy of 37 endings of 9 low-index faces that aren't polar, each in its smallest cell, at chemical potentials midway between those of the film's equilibria with its two neighbouring solids. In rev-vdW-DF2's tests of this slab with Cl, CO and an adatom, a finer k-mesh than the energies' moved an energy of adsorption by up to 0.02 eV (1.4%), and more held layers by 0.11 eV (9.7%), where the percentages are of those energies' mean size.", "method": "Plane-wave PAW DFT in our DFT code. rev-vdW-DF2 made the structures and vibrations, from starts that learned potentials proposed, and r²SCAN+rVV10, optB88-vdW and RPBE are single points on those structures. optB88-vdW is close kin to rev-vdW-DF2, so their agreement shows little. RPBE has no dispersion, so it binds large fragments too weakly, to the slab and to each other. A star marks what is adsorbed. Energies are electronic, with no zero-point energy unless they say so. PET-MAD ran with D3 dispersion. The slab is Pt48Si48, with its lowest 48 atoms held, in a cell of 1.58 nm² by 27.5 Å, with a dipole correction. Its k-mesh is 2×2 shifted for structures and 2×2 shifted for energies, which are extrapolated from a Gaussian smearing of 0.2 eV. Each energy had a search for lower electronic states. rev-vdW-DF2's also tested for a magnet, and the other methods have spin only where it found one. In a bond or a structure the slab's atoms are marked (s) and the layer's (l), and z is from the slab's highest atom under the layer alone. Atoms count as bonded within 1.22 times the sum of their covalent radii plus 0.1 Å, and hollows of different stacking aren't told apart. Wavenumbers are with the slab held still, so by the reduced mass the stretch of a bond to one of its atoms is too low, by up to about half where that atom is much the lighter. The layer is held still too, so the stretch of a heavy atom's bond to one of its light atoms can be several times too low. The layer serves as the surface. Its atoms stay near their places in the lowest arrangement found in which all touch the slab, and none of the slab's moves by over about 1.8 Å. Each energy is taken against that layer alone. Whatever the equation names is added to the whole layer. Whether such a layer would form, or last at a process's temperature, isn't tested here. Each reactant and product is at its lowest found, in a cell of its own with the whole layer.", "the_layer_alone_in_rev-vdW-DF2": {"copies_by_their_bonds": {"Si to 1 Pt and 1 Si": 13, "Si to 1 Si": 7, "Si to 1 Pt and 2 Si": 2, "Si to 2 Pt and 1 Si": 2, "no bond to the slab": 1}, "contacts_of_bonding_length_between_copies": {"Si–Si": 39}, "it_rebuilds_the_face": "It moves atoms of the slab by up to about 0.8 Å."}, "search": "The learned potential PET-MAD began 18 scans and 40 guesses with the bonds half made, and refined the lowest. DFT tried 2 of its lowest paths, and a lower one may exist. Moves between sites are taken to be faster than the step.", "known_errors": ["Against 15 barriers of small molecules on Ru, Rh, Ir and NiAl, derived from measurements (three are those of functionals that match molecular beams, one of them RPBE), the mean absolute error was 0.41 eV (46% of the mean size) in rev-vdW-DF2, 0.50 (55%) in r²SCAN+rVV10, 0.35 (39%) in optB88-vdW and 0.16 (18%) in RPBE. On average rev-vdW-DF2 put the 7 from the gas 0.56 eV (77%) too low, the 5 splittings on the surface 0.29 eV (31%) too low and the 3 recombinations 0.28 eV (22%) too high. In rev-vdW-DF2, 29 differences between them of over 0.2 eV (0.87 on average) were 58% off, and 86% had the right sign. So rev-vdW-DF2 missed our pass mark (0.2 eV and 25%, with differences under 50% off and 85% right in sign). RPBE met it. Trends between faces are barely tested. No measured case had a halogen, a precursor or a large ligand, or was on Mo or a silicide.", "That check is of clean faces. Among spectators only two values were checked, water's binding among O on Ru and CO's barrier to burning among O on Rh (with 0.44 of a layer, against the measured 0.5), and the mean absolute error was 0.18 eV (20% of the mean size) in rev-vdW-DF2, 0.33 (37%) in r²SCAN+rVV10, 0.18 (21%) in optB88-vdW and 0.27 (30%) in RPBE. These are too few for a pass.", "A lower arrangement may exist. A fragment that is no step's reactant has seldom had such a start.", "Of 161 random states and tops on covered faces, a search twice as long from another seed found one lower by over 0.1 eV for 29 (18%), by 1.12 eV at most, and only a higher one for 25. It found one for 1 of the 2 that had none.", "In 14 random cases with no spin in the narrower cells, VASP's r²SCAN+rVV10 gave the saddles' heights over their two ends within 0.008 eV of this program's on average (1.0% of their mean size), and 0.04 eV at worst."], "outcome": "The top is a saddle that was converged on DFT's forces, with a negative curvature along its mode. DFT relaxations from its two sides gave the structures before and after it. Those could stop at 0.05 eV/Å, so either may be a shelf and no true minimum.", "top_above_the_reactants_eV": {"covered": {"rev-vdW-DF2": 2.39, "r²SCAN+rVV10": 2.62, "optB88-vdW": 2.48, "RPBE": 2.36, "range": "0.26 eV, 11% of their mean size (0.23 eV without RPBE)"}, "clean": {"rev-vdW-DF2": 2.3, "r²SCAN+rVV10": 2.39, "optB88-vdW": 2.26, "RPBE": 2.34}}, "top_above_the_free_molecule_eV": {"covered": {"rev-vdW-DF2": 0.62, "r²SCAN+rVV10": 0.58, "optB88-vdW": 0.56, "RPBE": 1.24, "range": "0.68 eV, 91% of their mean size (0.06 eV without RPBE)", "signs": "agree"}, "clean": {"rev-vdW-DF2": 0.5, "r²SCAN+rVV10": 0.25, "optB88-vdW": 0.49, "RPBE": 1.02}}, "top_above_the_products_eV": {"covered": {"rev-vdW-DF2": 2.38, "r²SCAN+rVV10": 2.63, "optB88-vdW": 2.27, "RPBE": 2.17, "range": "0.46 eV, 19% of their mean size (0.36 eV without RPBE)"}, "clean": {"rev-vdW-DF2": 0.98, "r²SCAN+rVV10": 1.03, "optB88-vdW": 0.9, "RPBE": 0.82}}, "reaction_energy_eV": {"covered": {"rev-vdW-DF2": 0.01, "r²SCAN+rVV10": -0.01, "optB88-vdW": 0.21, "RPBE": 0.19, "range": "0.22 eV, 210% of their mean size (0.22 eV without RPBE)", "signs": "too near zero to tell"}, "clean": {"rev-vdW-DF2": 1.33, "r²SCAN+rVV10": 1.36, "optB88-vdW": 1.36, "RPBE": 1.52}}, "rise_of_the_top_from_the_clean_face_eV": {"rev-vdW-DF2": 0.12, "r²SCAN+rVV10": 0.33, "optB88-vdW": 0.07, "RPBE": 0.22, "range": "0.26 eV, 141% of their mean size (0.26 eV without RPBE)", "signs": "agree"}, "rates": {"about": "By transition-state theory, at kT/h over the highest in free energy of the top and the two sides, with no tunnelling, diffusion or count of equivalent paths. Where two fragments meet, a constant is per site, and is to be multiplied by both coverages. The adsorbate's atoms vibrate harmonically on a rigid slab, with imaginary modes and those under 50 cm⁻¹ raised to that, which understates the entropy of what is loosely bound. They leave out the layer's own vibrations and the entropy of its arrangements.", "°C": [200, 300, 400], "forward": {"rev-vdW-DF2_zero_point_change_to_the_top_eV": -0.14, "rev-vdW-DF2_prefactor_over_the_top_at_300_°C_per_s": "2.2e+13", "log10_rate_constant_per_s": {"rev-vdW-DF2": [-10.7, -6.4, -3.4], "r²SCAN+rVV10": [-13.2, -8.5, -5.1], "optB88-vdW": [-11.7, -7.2, -4.0], "RPBE": [-10.4, -6.1, -3.1], "range": [2.8, 2.4, 2.0], "range_without_RPBE": [2.5, 2.1, 1.7]}}, "backward": {"rev-vdW-DF2_zero_point_change_to_the_top_eV": -0.08, "rev-vdW-DF2_prefactor_over_the_top_at_300_°C_per_s": "3.6e+13", "log10_rate_constant_per_s": {"rev-vdW-DF2": [-11.0, -6.7, -3.6], "r²SCAN+rVV10": [-13.7, -8.9, -5.5], "optB88-vdW": [-9.9, -5.7, -2.8], "RPBE": [-8.8, -4.8, -2.0], "range": [4.9, 4.1, 3.5], "range_without_RPBE": [3.8, 3.2, 2.7]}}, "from_the_gas": {"about": "Of an ideal gas that is trapped at every collision, and then either leaves or takes this step, on 15 sites a nm².", "collisions_per_site_and_s_at_10_Pa": [15000.0, 14000.0, 13000.0], "log10_chance_per_collision": {"rev-vdW-DF2": [-10.0, -8.8, -8.0], "r²SCAN+rVV10": [-9.6, -8.5, -7.7], "optB88-vdW": [-9.4, -8.3, -7.5], "RPBE": [-16.6, -14.3, -12.6], "range": [7.2, 6.0, 5.1], "range_without_RPBE": [0.6, 0.5, 0.5]}}}, "in_rev-vdW-DF2": {"apart": {"C2H4*": "C to 1 Si (×2)", "CH2*": "C to 2 Si"}, "along_the_path": {"before": {"eV_against_the_top_on_the_structures_mesh": -2.04, "parting_C1–C4_Å": 1.55, "bonded": "C to 1 Si (×2)"}, "top": {"eV_against_the_top_on_the_structures_mesh": 0.0, "parting_C1–C4_Å": 2.32, "bonded": "C to 2 Si; C to 1 Si"}, "after": {"eV_against_the_top_on_the_structures_mesh": -2.53, "parting_C1–C4_Å": 3.37, "bonded": "C to 2 Si (×2)"}}, "at_the_top": {"bonds_to_the_slab_Å": {"C1–Si(l)": [1.98, 1.99], "C4–Si(l)": [1.8]}, "own_bonds_Å": {"C1–H2": 1.1, "C1–H3": 1.1, "C4–H5": 1.09, "C4–H6": 1.09}, "bader_charge_e": -1.62, "bader_charges_e": {"C1": -1.06, "H2": 0.04, "H3": 0.04, "C4": -0.76, "H5": 0.06, "H6": 0.06}, "work_function_eV": {"the_layer_alone": 4.58, "with_it": 4.27}, "wavenumbers_cm-1": "315i 115 178 329 432 447 615 629 648 762 879 914 1315 1329 2959 3018 3033 3116", "structure_Å": "C1 0.00 0.00 3.33; H2 -0.84 0.61 3.68; H3 0.25 -0.78 4.06; C4 1.58 1.38 4.31; H5 2.17 0.77 5.01; H6 0.94 2.13 4.78; Si(l) -0.56 -0.92 1.67; Si(l) 1.51 1.04 2.54"}}, "doubts": ["Some of these results are doubtful; see the notes after them."], "notes_on_the_results": {"doubts": ["C2H4* moves an atom of the slab or the layer by 1.54 Å, so it doesn't simply lie on the face as that was cut.", "In rev-vdW-DF2 1 of 4 starts of CH2* on the clean face didn't stay as they were. The lowest of those moved an atom of the surface by 1.7 Å, 0.03 eV below the given state, which may be short-lived.", "The top moves an atom of the slab or the layer by 0.96 Å, so it doesn't simply lie on the face as that was cut."]}, "run_times": ["a search for a fragment's layers with the learned potential PET-MAD (124 atoms): 2,722 s on 16 vCPUs (AMD EPYC).", "anneals by molecular dynamics, and relaxations with a learned potential, and not DFT (121 atoms): 119 s on one shared H100.", "relaxations with a learned potential, and not DFT (121 atoms): 1 s on one shared H100.", "rev-vdW-DF2 relaxation of a slab in our DFT code, 5 runs (121 atoms): 138 to 310 s each on 16 vCPUs (AMD EPYC, Intel Xeon).", "rev-vdW-DF2 single point on a slab in our DFT code, with a search for lower electronic states, 4 runs (121 to 127 atoms): 43 to 2,371 s each on 16 vCPUs (AMD EPYC, Intel Xeon).", "a search for a fragment's poses with the learned potential PET-MAD (127 atoms): 274 s on 16 vCPUs (Intel Xeon).", "a search for a step's saddles with the learned potential PET-MAD (127 atoms): 1,331 s on 16 vCPUs (Intel Xeon).", "rev-vdW-DF2 search for a saddle and its ends in our DFT code, with the learned potential PET-MAD choosing the steps (127 atoms): 2,550 s on 16 vCPUs (Intel Xeon).", "r²SCAN+rVV10 single point on a slab in our DFT code, with a search for lower electronic states, 2 runs (121 to 127 atoms): 229 to 398 s each on 16 vCPUs (AMD EPYC, Intel Xeon).", "optB88-vdW single point on a slab in our DFT code, with a search for lower electronic states, 2 runs (121 to 127 atoms): 41 to 61 s each on 16 vCPUs (AMD EPYC).", "RPBE single point on a slab in our DFT code, with a search for lower electronic states, 2 runs (121 to 127 atoms): 54 to 62 s each on 16 vCPUs (Intel Xeon).", "rev-vdW-DF2 force constants of an adsorbate by finite differences in our DFT code (127 atoms): 871 s on 16 vCPUs (AMD EPYC)."]}